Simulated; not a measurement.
{"formula": "BaTe", "space_group": "P6_3/mmc", "property": "relaxed structure and formation energy", "method": {"name": "r²SCAN+rVV10", "program": "dft"}, "notes": ["A learned potential took the relaxation's first steps, and DFT finished it. No distortion of lower symmetry was looked for, except any that an order of spins or orbitals brings, so the crystal may be unstable against one.", "The values with spin–orbit coupling rest on a further run, with no atom moved. All the others leave it out.", "The hull is built from a list of measured and predicted phases of these elements, in the same method. Most of those were relaxed by a learned potential and then loosely by DFT, which in a few left the potential's cell as it was.", "The formation energy is relative to bcc Ba and trigonal Te.", "The gap in r²SCAN+rVV10 is typically 20 to 30% too narrow, by our tests."], "structure": {"cell": {"a": 4.803, "c": 8.586}, "sites": [["Ba", "2c", "1/3", "2/3", 0.25], ["Te", "2a", 0, 0, 0]], "relaxed_in": "r²SCAN+rVV10", "before_relaxation": {"source": "a calculated one from the Alexandria database", "space_group": "P6_3/mmc", "cell": {"a": 4.864, "c": 8.629}, "sites": [["Ba", "2c", "1/3", "2/3", 0.25], ["Te", "2a", 0, 0, 0]]}}, "values": {"formation_energy_eV_per_atom": -2.035, "energy_above_hull_meV_per_atom": 79, "cohesive_energy_eV_per_atom": 4.4, "band_gap_eV": 1.58, "gap_is_direct": false, "least_direct_gap_eV": 1.9, "density_g_per_cm3": 5.13, "volume_Å3_per_atom": 42.89, "magnetic_order": "none", "formation_energy_with_spin_orbit_eV_per_atom": -2.029, "band_gap_with_spin_orbit_eV": 1.49, "least_direct_gap_with_spin_orbit_eV": 1.77, "dimensions_of_bonding": 3, "is_polar": false, "nearest_neighbours_Å": {"Ba–Te": 3.51}, "neighbours": {"Ba": "6 Te at 3.51 Å [BaTe₆ trigonal prism]", "Te": "6 Ba at 3.51 Å"}, "lowest_mixture_of_other_formulas": [{"formula": "Ba6Te5", "space_group": "C2/m", "share_of_atoms": 0.688, "formation_energy_eV_per_atom": -1.876, "structure_is_from": "Alexandria"}, {"formula": "Ba2Te3", "space_group": "P-1", "share_of_atoms": 0.312, "formation_energy_eV_per_atom": -1.632, "structure_is_from": "Alexandria"}], "energy_above_that_mixture_meV_per_atom": -235}, "measured": ["Measured on BaTe (Fm-3m): cohesive energy 707 kJ/mol (heats of formation).", "Measured on BaTe (Fm-3m): density 5.13 g/cm³ (298 K).", "Measured on BaTe (phase not stated): density 5.13 g/cm³ (cubic).", "Measured on BaTe (Fm-3m): formation enthalpy -64.4 kcal/mol (298 K).", "Measured on BaTe (NaCl type (B1), Fm-3m): formation enthalpy -266 kJ/mol (298 K).", "Measured on BaTe (Fm-3m): volume 42.62 Å³/atom (diffraction)."], "notes_on_the_results": {"notes": ["Through its 6 Te, Ba shares edges with 12 Ba, and corners with 6 Ba (Ba–Te–Ba 180°).", "The crystal lies 79 meV per atom above another structure of this formula, a measured one (COD 9008602) in space group Fm-3m. That structure has a formation energy of −2.114 eV per atom and 43.2 Å³ per atom, and is listed with 2 atoms in its primitive cell. On its own mesh of k-points, that structure's gap is 1.9 eV in r²SCAN+rVV10.", "No moments survive from a start with parallel spins.", "The band gap is indirect, from Γ to M. The least direct gap lies at M."], "on_the_method": {"known_error": "On compounds with a large volume per atom in our tests, it missed measured formation enthalpies by 0.06 eV per atom and volumes by 1.7% on average. Its competing phases and elements may have used any of our builds. Put on one zero, their energies agreed within 0.13 meV per atom in nine of ten, but about one magnetic run in fifty ended in another state."}}, "run_times": {"relaxation_and_ground_state": ["The learned potential PET-MAD, first guess at the structure, which DFT may not use (4 atoms): 11 s on 4 vCPUs (AMD EPYC).", "r²SCAN+rVV10 single point, 2 runs (4 atoms): 4 s (75 k-points, spin-polarised) and 4 s (48 k-points) on 4 vCPUs (AMD EPYC).", "r²SCAN+rVV10 relaxation, 2 runs (4 atoms): 6 s (75 k-points, 5 steps) and 7 s (320 k-points, 4 steps) on 4 vCPUs (AMD EPYC).", "r²SCAN+rVV10 single point with band energies, 2 runs (4 atoms, 75 k-points): 4 s (bands at 19 k-points) and 6 s (bands at 56 k-points) on 4 vCPUs (AMD EPYC).", "r²SCAN+rVV10+SOC single point with band energies (4 atoms, 48 k-points, bands at 9 k-points): 6 s on 4 vCPUs (AMD EPYC).", "Together these used 3.2 vCPU-minutes."]}}